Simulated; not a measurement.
{"formula": "ZnBe3Te4", "space_group": "P-43m", "property": "point defect", "of": {"defect": "Zn on Te's site"}, "method": {"name": "DD-RSH-CAM supercell at one k-point, with the atoms held where r²SCAN left them after a search in PBEsol, and corrected for its size", "program": "VASP 6.6.1, with our DFT code for the band gap and the permittivities, and pydefect 0.10.1 for the correction", "known_error": "This sort of defect wasn't checked systematically, but donors' levels deeper than 0.1 eV were 0.4 eV from measured ones on average, and anion vacancies' 0.2 eV."}, "notes": ["VASP then ran DD-RSH-CAM on six of the defect's structures and on the perfect cell, with the atoms held. Those are the states that were stable in r²SCAN or might become so, and the hybrid hasn't tested any other charge. The valence-band top is the perfect cell's highest level, moved by r²SCAN's step from its k-point to the true top, and the gap of 3.0 eV is DD-RSH-CAM's by our DFT code. These values leave out spin–orbit coupling, which narrows the ground state's gap by 0.28 eV. DD-RSH-CAM's share of exact exchange falls from 100% at short range to 14% at long range, which is the inverse of the crystal's electronic permittivity, and is half way between at 0.4 Å.", "Only the nearest neighbours are listed, so longer bonds may be left out.", "The remaining notes are on the crystal's structure and ground state.", "The gap in r²SCAN is typically 20 to 30% too narrow, by our tests.", "With spin–orbit coupling a gap in r²SCAN is usually too narrow, so it needn't be nearer the real one than the gap without."], "caution": "Some of these results are doubtful; see the notes after them.", "values": {"host_band_gap_eV": 3.01, "stable_charges": [2, 1, 0, -1, -2], "transition_levels": [{"charges": "+2/+1", "above_valence_band_eV": 0.81, "below_conduction_band_eV": 2.2}, {"charges": "+1/0", "above_valence_band_eV": 1.46, "below_conduction_band_eV": 1.54}, {"charges": "0/-1", "above_valence_band_eV": 1.76, "below_conduction_band_eV": 1.25}, {"charges": "-1/-2", "above_valence_band_eV": 2.75, "below_conduction_band_eV": 0.25}]}, "structure": {"cell": {"a": 5.777}, "sites": [["Zn", "1a", 0, 0, 0], ["Be", "3c", 0, 0.5, 0.5], ["Te", "4e", 0.2595, 0.2595, 0.2595]], "relaxed_in": "r²SCAN", "starting_structure": "a calculated one, made by putting other elements into a structure from the Materials Project or the Crystallography Open Database and relaxing it with the learned potential PET-OMat"}, "ground_state": {"method": "r²SCAN", "program": "our DFT code", "energy_above_hull_meV_per_atom": 17, "magnetic_order": "none"}, "notes_on_the_results": {"notes": ["Charges from +2 to −4 were calculated, in a supercell of 48 atoms whose images lie 10.0 Å apart. There, at one mean-value k-point, away from Γ, VASP relaxed 22 defect structures with PBEsol, and then, with r²SCAN, the best at each charge that the defect held. A relaxation stops, often at its first step in the second functional, once it is predicted to gain under 4 meV more in the first or 8 meV in the second, and that gain is counted. One that runs out of steps may have up to 50 meV left. The size correction (after Kumagai and Oba) uses a static permittivity of 8.8.", "As the Fermi level rises through the gap, the defect's charge goes from +2 to +1, then 0, then −1, then −2. (+2/+1) lies 0.81 eV above the valence-band top and 2.20 eV below the conduction-band bottom. (+1/0) lies 1.46 eV above the valence-band top and 1.54 eV below the conduction-band bottom. (0/−1) lies 1.76 eV above the valence-band top and 1.25 eV below the conduction-band bottom. (−1/−2) lies 2.75 eV above the valence-band top and 0.25 eV below the conduction-band bottom.", "Counting from the valence-band top, the study from r²SCAN's energies, in HSE06's gap of 2.7 eV, has (+2/+1) at 0.46 eV; (+1/0) at 1.17 eV; (0/−1) at 1.47 eV; (−1/−2) at 2.50 eV. That puts (+2/+1) 2.26 eV, (+1/0) 1.55 eV, (0/−1) 1.24 eV and (−1/−2) 0.22 eV below HSE06's conduction-band bottom.", "At a charge of −2, it has 2 Be at 2.21 to 2.23 Å and 1 Zn at 2.42 Å, where Te had 3 Be at 2.47 Å and 1 Zn at 2.60 Å (of which 1 Be is now 2.73 Å away), and lies 0.6 Å off the site, and one Zn atom has moved 1.5 Å off its site. At a charge of −1, with one unpaired electron and 73% of the atoms' spin on two Be and one Zn, it has 3 Be at 2.31 to 2.66 Å and 1 Zn at 2.47 Å, where Te had 3 Be at 2.47 Å and 1 Zn at 2.60 Å, and lies 0.5 Å off the site, and one Zn atom has moved 1.4 Å off its site. At a charge of 0, it has 3 Be at 2.42 to 2.54 Å and 1 Zn at 2.48 Å, where Te had 3 Be at 2.47 Å and 1 Zn at 2.60 Å, and lies 0.4 Å off the site, and one Zn atom has moved 1.4 Å off its site. At a charge of +1, with one unpaired electron and 73% of the atoms' spin on two Be and one Zn, it has 2 Be at 2.38 Å and 1 Zn at 2.78 Å, where Te had 3 Be at 2.47 Å and 1 Zn at 2.60 Å (of which 1 Be is now 3.53 Å away), and lies 0.6 Å off the site. At a charge of +2, it has 3 Be at 2.67 to 2.72 Å, where Te had 3 Be at 2.47 Å and 1 Zn at 2.60 Å (of which 1 Zn is now 3.69 Å away), and lies 0.7 Å off the site.", "That near the conduction-band bottom, and at so high a charge, (−1/−2) may not lie in the gap at all, given the error of the correction for the cell's size."]}, "run_times": {"this_property": ["Our DFT code, r²SCAN DFPT permittivity and Born charges with their ground state (8 atoms, 5×5×5 k-mesh, further k-points of its own for the field's response): 22 s on 4 vCPUs (AMD EPYC).", "Our DFT code, RPA@r²SCAN dielectric matrix at one q-point with its ground state (8 atoms, 4 k-points, 804 empty bands, 150 eV screening cutoff): 13 s on 16 vCPUs (AMD EPYC).", "Our DFT code, DD-RSH-CAM single point (8 atoms, 54 k-points): 21 s on 16 vCPUs (AMD EPYC).", "Our DFT code, r²SCAN single point (8 atoms, 54 k-points): 6 s on 4 vCPUs (AMD EPYC).", "Our DFT code, HSE06 single point (8 atoms, 54 k-points): 15 s on 16 vCPUs (AMD EPYC).", "Our DFT code, r²SCAN single point with band energies (8 atoms, 5×5×5 k-mesh, bands at 4 k-points): 8 s on 4 vCPUs (AMD EPYC).", "Our DFT code, r²SCAN DFPT Γ-point phonons, permittivity and Born charges with their ground state (8 atoms, 5×5×5 k-mesh, further k-points of its own for the field's response): 18 s on 16 vCPUs (AMD EPYC).", "pydefect, finite-size charge corrections, 36 runs: 1 to 5 s each on 4 vCPUs (AMD EPYC), summing to 91 s.", "Its runs, timed or not, include those on the perfect crystal, and the semilocal search for the defect's structures."]}}